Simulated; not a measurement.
{"formula": "RbAuH4", "space_group": "C2/c", "property": "effective masses", "method": {"name": "r²SCAN without spin–orbit coupling or phonons, as the bare bands' conductivity masses, averaged over each edge's carriers at 300 K", "program": "The DFT code and BoltzTraP2 26.3.1", "known_error": "In our tests against HSE06 with spin–orbit coupling, r²SCAN's mean masses were 8% off for the electrons of 12 semiconductors and 13% off for the holes of nine, which were mostly too light."}, "notes": ["A carrier's mass is the harmonic mean over directions.", "The distance to the next band is the least at one k-point, among the states within 0.1 eV of the edge.", "Spin–orbit coupling on its heavy atoms can change the masses markedly.", "Coordinates of k are in the reciprocal axes of the conventional cell.", "The remaining notes are on the crystal's structure and ground state.", "The gap in r²SCAN is typically 20 to 30% too narrow, by our tests."], "values": {"electron_mass_mₑ": 0.66, "electron_masses_by_direction_mₑ": {"at 4° from c": 0.48, "at 4° from the normal to the bc plane": 0.82, "along b": 0.83}, "electron_density_of_states_mass_mₑ": 1.8, "effective_density_of_conduction_states_at_300_K_per_cm3": 6.2e+19, "conduction_bottom_at": "near k = (0.51, 0.35, −0.11)", "distance_to_the_next_conduction_band_eV": 0.84, "hole_mass_mₑ": 1.0, "hole_masses_by_direction_mₑ": {"at 8° from the normal to the bc plane": 0.47, "along b": 2.3, "at 8° from c": 2.3}, "hole_density_of_states_mass_mₑ": 1.3, "effective_density_of_valence_states_at_300_K_per_cm3": 3.6e+19, "valence_top_at": "Γ", "distance_to_the_next_valence_band_eV": 0.14}, "structure": {"cell": {"a": 10.092, "b": 5.33, "c": 8.109, "beta": 108.58}, "sites": [["Rb", "4e", 0, 0.2167, 0.25], ["Au", "4c", 0.25, 0.25, 0], ["H", "8f", 0.0819, 0.2962, 0.929], ["H", "8f", 0.2247, -0.0006, 0.1016]], "relaxed_in": "r²SCAN", "starting_structure": "a calculated one, made by putting other elements into a structure from the Materials Project or the Crystallography Open Database and relaxing it with the learned potential PET-OMat"}, "ground_state": {"method": "r²SCAN", "program": "dft", "energy_above_hull_meV_per_atom": 35, "magnetic_order": "none"}, "run_times": {"this_property": ["r²SCAN single point with band energies, 5 runs (12 atoms, 64 k-points): from 3 s (bands at 73 k-points) to 20 s (bands at 294 k-points) on 16 vCPUs, summing to 45 s.", "r²SCAN single point with band energies (12 atoms, 64 k-points, bands at 51 k-points): 10 s on 4 vCPUs (Intel Xeon).", "BoltzTraP2, band interpolation and Boltzmann transport (12 atoms, 5 bands, 628 irreducible k-points): 18 s on 4 vCPUs (AMD EPYC).", "Together these used 14 vCPU-minutes."]}}